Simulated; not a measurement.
{"formula": "YIrAsO", "space_group": "P4/nmm", "property": "optical response and colour of a metal", "method": {"name": "r²SCAN", "program": "dft", "known_error": "In our tests on 21 metals, its reflectance near 633 nm missed the measured one by 4 percentage points in the median, but by 19 to 28 in copper, TiN and AuAl₂, and in an earlier test by 38 in VN."}, "notes": ["The spectrum is that of independent particles, without local fields or spin–orbit coupling. The free electrons' damping isn't calculated, but taken as 0.1 eV. The transitions between bands are smeared by 0.1 eV, and their lifetimes, which would smooth peaks and dips, are left out.", "A reflectance is a flat surface's at normal incidence, and the colour is that of its mirror reflection in daylight. They and ε are means over polarisations. The film is free-standing and has that mean ε, and the sunlight is AM1.5G. The sphere is far smaller than the wavelength, and a value for a range is a mean over photon energy.", "The lowest plasmon is taken as the first energy at which ε₁ rises through zero with an ε₂ under 2, or under 5 if that zero is sharp. The strongest peak of energy loss can lie far higher. Over 8 eV ε₁ often grazes zero, so the plasmon can be many eV wide, and another zero could have counted. Its energy hasn't been tested against measurement."], "values": {"unscreened_plasma_energy_of_free_electrons_eV": 3.57, "least_unscreened_plasma_energy_over_polarisations_eV": 0.76, "polarisation_of_plasmon_and_onset": "across c", "lowest_plasmon_eV": 16.15, "interband_onset_eV": 0.65, "reflectance_percent": {"450 nm": 39, "550 nm": 35, "633 nm": 32, "650 nm": 32}, "permittivity_at_633_nm": {"ε1": 8.5, "ε2": 6.0}, "interband_ε2": {"0.5 eV": 0.08, "0.75 eV": 2.0, "1 eV": 4.0, "1.25 eV": 5.6, "1.5 eV": 5.3, "2 eV": 5.7, "3 eV": 8.9, "5 eV": 7.7}, "colour_CIELAB": {"L*": 66, "a*": -5, "b*": -4, "C*": 7}, "sunlight_absorbed_by_an_opaque_piece_percent": 63, "daylight_through_a_10_nm_film_percent": 44, "width_of_hyperbolic_range_eV": 0.58, "absorption_of_a_small_sphere_in_water_um2_per_um3": {"400 to 700 nm": 11, "700 to 1350 nm": 7.7}, "mean_interband_ε2_from_800_to_2500_nm": 3.6}, "structure": {"origin_choice": 2, "cell": {"a": 4.008, "c": 8.14}, "sites": [["Y", "2c", 0.25, 0.25, 0.3706], ["Ir", "2a", 0.75, 0.25, 0], ["As", "2c", 0.25, 0.25, 0.8263], ["O", "2b", 0.75, 0.25, 0.5]], "relaxed_in": "r²SCAN", "starting_structure": "a calculated one from the Open Quantum Materials Database"}, "ground_state": {"method": "r²SCAN", "program": "dft", "energy_above_hull_meV_per_atom": 46, "magnetic_order": "none"}, "notes_on_the_results": {"notes": ["The free electrons' plasma energy is 3.57 eV (4.3 across c and 0.8 along c). The plasmon is given for light polarised across c, where the crystal conducts best. That polarisation's ε₁ first rises through zero at 1.10 eV, but with an ε₂ of 6.6 that is too damped to count as a plasmon. The lowest zero that is sharp, or has little loss, is the plasmon at 16.15 eV.", "Up to 8 eV, the mean ε₂ of the transitions between bands has local peaks of 12 at 2.6 eV, 10 at 3.6 eV, 7.8 at 5.0 eV and 7.6 at 7.0 eV. For light polarised across c, the ε₂ of the transitions between bands first reaches 1 at 0.65 eV. A clear window, in which it stays under 1 just above the plasmon, is looked for only where the plasmon lies under 5 eV.", "At 633 nm, depending on the polarisation, it reflects 33% across c and 29% along c, a contrast of 4 points.", "Between 0.5 and 5 eV, a small sphere of it in water absorbs with its most prominent peak at 4.31 eV, where its cross-section for each volume is 49 μm² per μm³ and ε is −0.69 + 5.6i for the polarisation that absorbs most. The sphere's plasmon needs ε₁ near −3.5 and a small ε₂.", "From 0.3 eV, the lowest energy that is looked at, to 0.88 eV the crystal is hyperbolic: ε₁ is negative for one polarisation and positive for another, and in both larger in size than ε₂. The loss matters least at 0.56 eV, where ε is −43 + 11i across c and 8.8 + 0.33i along c. Its upper end is set by the negative ε₁, and just beyond it ε is −7.1 + 7.4i across c."]}, "run_times": {"this_property": ["r²SCAN single point with independent-particle optics (8 atoms, 486 k-points, 110 bands, k·p interpolation between the k-points): 55 s on 4 vCPUs (AMD EPYC)."]}}